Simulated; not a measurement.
{"series": "Core levels after adsorption of the compounds MCl5 on bare Co(0001)", "what_changes": "the central atom M", "about": "These values are gathered from the members' own records, and the series may have further members that aren't given here. A pair of members is compared in the methods that have both. The methods disagree on it if two put it in opposite orders, each by more than any stated margin, and it's otherwise too close to tell if one is within that margin. Signs are counted likewise. A percentage is null where the mean size is within the margin. Agreement between methods doesn't show that they're right.", "quantities": [{"quantity": "Cl 2p3/2 binding energy from the Fermi level, in eV", "methods_and_checks": ["Plane-wave PAW DFT in VASP 6.6.1, as the difference of total energies with and without a core hole, corrected on a surface for the hole's periodic images. Each functional takes the same structure, which r²SCAN+rVV10 in our DFT code relaxed, mostly from a learned potential's proposal. Each element's binding energies are tied to one measured line, so the functionals' agreement on their size shows little, and it's their changes between members that test them. The runs have a frozen core, and on our test molecules r²SCAN's 2p shifts of Al, Si, P and S were on average 6 to 7% larger than all-electron PySCF's, by up to 0.6 eV, and some metals' were off by as large a share or more. A small shift whose initial- and final-state parts nearly cancel can be off by a larger one. A member with unlike atoms of an element gives the sort that its note names. Unless the quantity names an element, that atom can be of another element from one member to the next, as the one that binds comes first. Outside metals each face has its own zero, its vacuum level, so a change of binding energy between faces includes that of their potentials, and spectra wouldn't show it as it stands. Members can differ in their site and coverage, and their own records have the known errors."], "members": [{"member": "MoCl5", "note": "2p3/2 of Cl in MoCl5, bonded to Mo, and to 3 Co of the surface; its own record has a doubt; its sort is unchecked against measurements", "r²SCAN": 199.04, "RPBE": 199.0, "PBEsol": 199.02}, {"member": "TaCl5", "note": "2p3/2 of Cl in TaCl5, bonded to Ta, and to 2 Co of the surface; its sort is unchecked against measurements", "r²SCAN": 198.89, "RPBE": 198.9, "PBEsol": 198.93}, {"member": "WCl5", "note": "2p3/2 of Cl in WCl5, bonded to W, and to 2 Co of the surface; its sort is unchecked against measurements", "r²SCAN": 199.05, "RPBE": 199.06, "PBEsol": 199.08}], "agreement": {"margin": 0.1, "all methods": {"on_each_member's_sign": {"agree": 3, "disagree": 0}, "on_each_pair's_order": {"agree": 1, "disagree": 0, "too_close_to_tell": 2}}, "RPBE against r²SCAN": {"on_each_member's_sign": {"agree": 3, "disagree": 0}, "on_each_pair's_order": {"agree": 1, "disagree": 0, "too_close_to_tell": 2}, "mean_difference": -0.00667, "mean_absolute_difference_as_percent_of_the_mean_size": 0.0, "mean_absolute_difference_in_changes_between_members_as_percent_of_their_mean_size": 31.3}, "PBEsol against r²SCAN": {"on_each_member's_sign": {"agree": 3, "disagree": 0}, "on_each_pair's_order": {"agree": 1, "disagree": 0, "too_close_to_tell": 2}, "mean_difference": 0.0167, "mean_absolute_difference_as_percent_of_the_mean_size": 0.0, "mean_absolute_difference_in_changes_between_members_as_percent_of_their_mean_size": 37.5}}}, {"quantity": "shift from the substrate's own line, of a surface atom that the species has changed, in eV", "methods_and_checks": ["Plane-wave PAW DFT in VASP 6.6.1, as the difference of total energies with and without a core hole, corrected on a surface for the hole's periodic images. Each functional takes the same structure, which r²SCAN+rVV10 in our DFT code relaxed, mostly from a learned potential's proposal. Each element's binding energies are tied to one measured line, so the functionals' agreement on their size shows little, and it's their changes between members that test them. The runs have a frozen core, and on our test molecules r²SCAN's 2p shifts of Al, Si, P and S were on average 6 to 7% larger than all-electron PySCF's, by up to 0.6 eV, and some metals' were off by as large a share or more. A small shift whose initial- and final-state parts nearly cancel can be off by a larger one. A member with unlike atoms of an element gives the sort that its note names. Unless the quantity names an element, that atom can be of another element from one member to the next, as the one that binds comes first. Outside metals each face has its own zero, its vacuum level, so a change of binding energy between faces includes that of their potentials, and spectra wouldn't show it as it stands. Members can differ in their site and coverage, and their own records have the known errors."], "members": [{"member": "MoCl5", "note": "2p3/2 of surface Co bonded to 9 Co, and to Cl and Mo of the species; its own record has a doubt; its sort is unchecked against measurements", "r²SCAN": -0.2, "RPBE": -0.18, "PBEsol": -0.17}, {"member": "TaCl5", "note": "2p3/2 of surface Co bonded to 9 Co, and to Cl and Ta of the species; its own record has a doubt; its sort is unchecked against measurements", "r²SCAN": -0.09, "RPBE": -0.13, "PBEsol": -0.13}, {"member": "WCl5", "note": "2p3/2 of surface Co bonded to 9 Co, and to Cl and W of the species; its own record has a doubt; its sort is unchecked against measurements", "r²SCAN": -0.14, "RPBE": -0.14, "PBEsol": -0.14}], "agreement": {"margin": 0.1, "all methods": {"on_each_member's_sign": {"agree": 2, "disagree": 0, "too_close_to_tell": 1}, "on_each_pair's_order": {"agree": 0, "disagree": 0, "too_close_to_tell": 3}}, "RPBE against r²SCAN": {"on_each_member's_sign": {"agree": 2, "disagree": 0, "too_close_to_tell": 1}, "on_each_pair's_order": {"agree": 0, "disagree": 0, "too_close_to_tell": 3}, "mean_difference": -0.00667, "mean_absolute_difference_as_percent_of_the_mean_size": 14.0, "mean_absolute_difference_in_changes_between_members_as_percent_of_their_mean_size": null}, "PBEsol against r²SCAN": {"on_each_member's_sign": {"agree": 2, "disagree": 0, "too_close_to_tell": 1}, "on_each_pair's_order": {"agree": 0, "disagree": 0, "too_close_to_tell": 3}, "mean_difference": -0.00333, "mean_absolute_difference_as_percent_of_the_mean_size": 16.3, "mean_absolute_difference_in_changes_between_members_as_percent_of_their_mean_size": null}}}]}